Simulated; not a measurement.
{"formula": "Ba2LaCu5S6", "space_group": "C2/m", "property": "refractive index and optical absorption", "method": {"name": "r²SCAN by independent particles, moved to HSE06's gap, without excitons, local fields, phonons or spin–orbit coupling", "program": "dft", "known_error": "In our tests on 54 crystals with direct gaps over 1.2 eV, it missed the refractive index measured below the gap by 3% on average, while Abbe numbers were about a quarter too high, and absorption near the edge was often only half the measured."}, "notes": ["r²SCAN misplaces the f levels of La, so the transitions from or to them are unreliable.", "The onsets share the error of HSE06's gap. In our tests on 80 compounds of Cu or Ag, HSE06 missed the measured gap by 0.35 eV on average, and was usually too narrow.", "Coordinates of k are in the reciprocal axes of the conventional cell.", "The remaining notes are on the crystal's structure and ground state.", "r²SCAN puts Cu's and Ag's filled d levels too high, so such a compound's gap is typically 0.6 to 1.1 eV too narrow, and can close."], "caution": "Some of these results are doubtful; see the notes after them.", "structure": {"cell": {"a": 13.824, "b": 4.088, "c": 10.349, "beta": 91.73}, "sites": [["Ba", "4i", 0.2619, 0, 0.7644], ["La", "2a", 0, 0, 0], ["Cu", "2d", 0, 0.5, 0.5], ["Cu", "4i", 0.1121, 0, 0.4749], ["Cu", "4i", 0.4667, 0, 0.252], ["S", "4i", 0.0612, 0, 0.2641], ["S", "4i", 0.3498, 0, 0.4286], ["S", "4i", 0.3637, 0, 0.0679]], "relaxed_in": "r²SCAN", "starting_structure": "a guess, made by putting other elements into another crystal's structure, and relaxing or resizing it with learned potentials"}, "values": {"refractive_index_at_long_wavelengths": 2.59, "electronic_permittivity": 6.73, "refractive_index_at_589_nm": 2.85, "refractive_index_at_589_nm_by_polarisation": {"at 17° from a": 2.78, "at 19° from c": 2.88, "along b": 2.88}, "birefringence_at_long_wavelengths": 0.089, "birefringence_at_589_nm": 0.106, "abbe_number": null, "onset_of_direct_absorption_at_1_per_μm_eV": 2.36, "onset_above_band_gap_eV": 0.56, "onset_of_direct_absorption_at_10_per_μm_eV": 3.04, "direct_absorption_at_589_nm_per_μm": 0.31, "efficiency_of_an_ideal_solar_cell_0.5_μm_thick_by_direct_absorption_percent": 13.3}, "ground_state": {"method": "r²SCAN", "program": "dft", "energy_above_hull_meV_per_atom": 5, "magnetic_order": "none"}, "notes_on_the_results": {"notes": ["Every transition is moved up by 0.73 eV, which makes the least direct gap 2.02 eV, as in HSE06. The band gap in HSE06 is 1.80 eV, and without phonons nothing is absorbed between the two.", "The transition across r²SCAN's least direct gap, at a point near k = (0.84, 0, −0.01), is weak: its Kane energy 2|p|²/m is 0.02 eV, as a mean over polarisations. The first transition at that point whose mean Kane energy is 1 eV or more lies 1.51 eV higher.", "Direct absorption that is under 1 per μm, but can still matter in a thick piece, begins at the least direct gap of 2.02 eV.", "Some polarisation reaches 1 per μm at 2.17 eV, and at 2.55 eV all of them do, a spread of 0.38 eV. The first polarisation lies at 43° from c and the last along b, 90° apart. In between, the strongest absorption falls back to 1.0 per μm, at 2.29 eV.", "Up to 9 eV, the mean ε₂, smoothed, has peaks of 8.3 at 4.5 eV and 7.4 at 7.0 eV.", "Light of 589 nm lies above the direct gap, so the index there is the real part of a complex one, which we haven't tested and which can change fast with the wavelength. The mean index rises by 0.2299 from 656 to 486 nm, for an Abbe number of 8.0, which doesn't count, since the crystal absorbs at or near those wavelengths.", "Sunlight (AM1.5G) offers 19.7 mA/cm² above the band gap of 1.80 eV, of which a film 500 nm thick on a mirror, with no reflection at its front, absorbs 9.7 by direct transitions. With only the radiative loss of a perfect absorber with that gap, a film's efficiency would be 13.3%."]}, "run_times": {"this_property": ["HSE06 single point with band energies (14 atoms, 60 k-points, bands at 6 k-points): 55 s on 16 vCPUs (AMD EPYC).", "r²SCAN single point with independent-particle optics, 2 runs (14 atoms, 81 k-points): 35 s (1 k-point for the optics, 43 empty bands) and 14 min (78 empty bands) on 4 vCPUs (AMD EPYC).", "Together these used 74 vCPU-minutes."]}}